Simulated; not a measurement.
{"formula": "V3Te4", "space_group": "C2/m", "property": "orbital make-up of the electronic states", "method": {"name": "r²SCAN, with Löwdin's projections of the states", "program": "our DFT code", "known_error": "In our tests on 61 crystals, our DFT code and VASP agreed within 0.05 eV on a centre and 1 point on a share nine times in ten, but another choice of orbitals often changes a share by 10 to 60% of itself, and typically moves a centre by 0.1 eV, or by 0.3 for an early metal's d and 0.7 for a metal's p."}, "notes": ["Our DFT code projects the states on free atoms' orbitals, made orthogonal by Löwdin's method, and our own script averages over energy, so counts and shares are approximate.", "A shell's centre is the mean energy of the middle 80% of its filled states, over all its element's atoms, and its marks are the means around their 10% and 90% points. Its count includes its share of the bonds, so a formally empty shell has one too.", "Energies are from the Fermi level, and states are counted down to −17 eV. A shell may have gaps between its marks, so its centre is a mean and needn't be a level. Weight in a distant band can pull a mark far out, and the centre too.", "Densities of states are of both spins, and are converged to about 5%, except beside narrow peaks and in dips. Those at the Fermi level are averaged over about 0.1 eV, so beside a steep edge they take in its tail.", "The rest of the states lies in shells that aren't named, such as most elements' outer s, or in no orbital, as between the atoms. Most metals' empty p shells aren't projected on, so their neighbours' counts and shares take in part of that weight.", "These states are calculated without spin–orbit coupling, which would split Te 5p.", "The remaining notes are on the crystal's structure and ground state.", "r²SCAN can give a metal moments that are too large, or that the real one lacks, and can choose the wrong order.", "r²SCAN's large moments on V made several metals' volumes over 5% too large in our tests."], "caution": "The crystal's structure or ground state is in some doubt; see the notes after the results.", "values": {"filled_shells": {"V 3d": {"electrons_per_atom": 3.8, "centre_eV": -1.6, "lower_mark_eV": -3.8, "upper_mark_eV": -0.4}, "Te 5s": {"electrons_per_atom": 1.8, "centre_eV": -11.47, "lower_mark_eV": -12.3, "upper_mark_eV": -9.6}, "Te 5p": {"electrons_per_atom": 4.5, "centre_eV": -3.14, "lower_mark_eV": -5.0, "upper_mark_eV": -1.4}}, "states_at_the_fermi_level_per_eV_per_atom": 0.6, "mean_states_per_eV_per_atom_in_ranges_from_the_fermi_level": {"−1.5 to 0 eV": 0.79, "−0.3 to 0 eV": 0.5, "0 to 0.3 eV": 0.47, "0 to 1.5 eV": 0.46}, "shares_at_the_fermi_level_percent": {"V 3d": 75, "Te 5p": 20, "Te 5s": 1, "the rest": 3}, "states_at_the_fermi_level_per_eV_per_atom_of_its_element": {"V 3d": 1.06, "Te 5s": 0.016, "Te 5p": 0.21}}, "structure": {"cell": {"a": 14.365, "b": 3.998, "c": 6.931, "beta": 120.4}, "sites": [["V", "2a", 0, 0, 0], ["V", "4i", 0.2571, 0, 0.2268], ["Te", "4i", 0.1134, 0, 0.7749], ["Te", "4i", 0.3647, 0, 0.7042]], "relaxed_in": "r²SCAN", "starting_structure": "a calculated one from the Alexandria database"}, "ground_state": {"method": "r²SCAN", "program": "our DFT code", "energy_above_hull_meV_per_atom": 0, "magnetic_order": "ferromagnetic", "kind_of_order_is_decided_in_this_method": false}, "notes_on_the_results": {"notes": ["Within 1.5 eV of the Fermi level the density of states, per eV and atom and averaged over about 0.1 eV, is highest (1.24) at −0.95 eV. Within 1.5 eV of the Fermi level it is lowest (0.28) at +0.70 eV.", "The remaining notes are on the crystal's structure and ground state.", "The crystal's relaxation moved far from the starting structure.", "Learned potentials relaxed some other structures of this formula and put them higher, and DFT didn't calculate them, so one may still be lower.", "The magnetic order is undecided, since the lowest states are too close to rank with confidence."]}, "run_times": {"this_property": ["Our DFT code, r²SCAN single point with density of states (7 atoms, 486 k-points, 3,179-point k-mesh for the density of states, spin-polarised): 80 s on 16 vCPUs (AMD EPYC)."]}}